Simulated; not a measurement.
{"formula": "Sr3Mg2Ga9", "space_group": "Immm", "property": "optical response and colour of a metal", "method": {"name": "r²SCAN", "program": "dft", "known_error": "In our tests on 21 metals, its reflectance near 633 nm missed the measured one by 4 percentage points in the median, but by 19 to 28 in copper, TiN and AuAl₂, and in an earlier test by 38 in VN."}, "notes": ["The spectrum is that of independent particles, without local fields or spin–orbit coupling. The free electrons' damping isn't calculated, but taken as 0.1 eV. The transitions between bands are smeared by 0.1 eV, and their lifetimes, which would smooth peaks and dips, are left out.", "A reflectance is a flat surface's at normal incidence, and the colour is that of its mirror reflection in daylight. They and ε are means over polarisations. The film is free-standing and has that mean ε, and the sunlight is AM1.5G. The sphere is far smaller than the wavelength, and a value for a range is a mean over photon energy.", "The lowest plasmon is taken as the first energy at which ε₁ rises through zero with an ε₂ under 2, or under 5 if that zero is sharp. The strongest peak of energy loss can lie far higher. Over 8 eV ε₁ often grazes zero, so the plasmon can be many eV wide, and another zero could have counted. Its energy hasn't been tested against measurement."], "values": {"unscreened_plasma_energy_of_free_electrons_eV": 4.11, "least_unscreened_plasma_energy_over_polarisations_eV": 3.47, "polarisation_of_plasmon_and_onset": "along c", "lowest_plasmon_eV": 12.86, "interband_onset_eV": null, "reflectance_percent": {"450 nm": 64, "550 nm": 61, "633 nm": 58, "650 nm": 57}, "permittivity_at_633_nm": {"ε1": 5.2, "ε2": 31}, "interband_ε2": {"0.5 eV": 62, "0.75 eV": 35, "1 eV": 26, "1.25 eV": 24, "1.5 eV": 23, "2 eV": 31, "3 eV": 18, "5 eV": 4.3}, "colour_CIELAB": {"L*": 82, "a*": 0, "b*": -3, "C*": 3}, "sunlight_absorbed_by_an_opaque_piece_percent": 39, "daylight_through_a_10_nm_film_percent": 15, "width_of_hyperbolic_range_eV": 0.0, "absorption_of_a_small_sphere_in_water_um2_per_um3": {"400 to 700 nm": 10, "700 to 1350 nm": 5.6}, "mean_interband_ε2_from_800_to_2500_nm": 30}, "structure": {"cell": {"a": 4.457, "b": 9.877, "c": 13.726}, "sites": [["Sr", "2a", 0, 0, 0], ["Sr", "4i", 0, 0, 0.3026], ["Mg", "4h", 0, 0.1934, 0.5], ["Ga", "2d", 0.5, 0, 0.5], ["Ga", "8l", 0, 0.2742, 0.1484], ["Ga", "8l", 0, 0.3661, 0.3364]], "relaxed_in": "r²SCAN", "starting_structure": "a calculated one from the Alexandria database"}, "ground_state": {"method": "r²SCAN", "program": "dft", "energy_above_hull_meV_per_atom": 48, "magnetic_order": "none"}, "notes_on_the_results": {"notes": ["The free electrons' plasma energy is 4.11 eV (4.0 along a, 3.5 along b and 4.8 along c). The plasmon is given for light polarised along c, where the crystal conducts best. That polarisation's ε₁ first rises through zero at 1.42 eV, but with an ε₂ of 19 that is too damped to count as a plasmon. The lowest zero that is sharp, or has little loss, is the plasmon at 12.86 eV.", "Up to 8 eV, the mean ε₂ of the transitions between bands has a local peak of 31 at 2.0 eV. For light polarised along c, the ε₂ of the transitions between bands is already over 1 at 0.3 eV, the lowest energy that is looked at, so no onset is given. A clear window, in which it stays under 1 just above the plasmon, is looked for only where the plasmon lies under 5 eV.", "At 633 nm, depending on the polarisation, it reflects 56% along a, 59% along b and 59% along c, a contrast of 3 points.", "The absorption of a small sphere of it in water has no strong, clear peak between 0.5 and 5 eV, but rises to 97 μm² per μm³ by 5 eV. The sphere's plasmon needs ε₁ near −3.5 and a small ε₂.", "From 1.10 eV to 1.49 eV, ε₁ is negative for one polarisation and positive for another, and that is the widest of several such stretches. But to count as hyperbolic it has to be larger in size than ε₂ in both, and no such range is 0.05 eV wide. Within that stretch it comes nearest at 1.17 eV, where ε is 5.0 + 21i along a, −5.6 + 34i along b and −4.4 + 19i along c."]}, "run_times": {"this_property": ["r²SCAN single point with independent-particle optics (14 atoms, 288 k-points, 144-point k-mesh for the optics, 186 bands, k·p interpolation between the k-points): 49 s on 16 vCPUs (AMD EPYC)."]}}